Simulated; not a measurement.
{"formula": "YAgW2O8", "space_group": "P1", "property": "spin–orbit splittings at the band edges", "method": {"name": "r²SCAN with spin–orbit coupling", "program": "dft", "known_error": "In our tests on 11 semiconductors with no atom heavier than tellurium, r²SCAN's split-off energies were typically 5% under the measured ones (in Carrier and Wei, arXiv:cond-mat/0403409), while its gaps are usually too narrow, and its spin splittings have had only one test against measurement (Sakano et al., arXiv:1205.3005)."}, "notes": ["The bands, and so the gap, were made self-consistent with spin–orbit coupling, with no atom moved.", "Coordinates of k are in the reciprocal axes of the conventional cell.", "The remaining notes are on the crystal's structure and ground state.", "r²SCAN puts Cu's and Ag's filled d levels too high, so such a compound's gap is typically 0.8 to 1.5 eV too narrow, and can close."], "caution": "The crystal's structure or ground state is in some doubt; see the notes after the results.", "values": {"r²SCAN_gap_without_the_coupling_eV": 2.39, "r²SCAN_gap_with_the_coupling_eV": 2.31, "valence_top_at": "near k = (0.43, −0.1, 0.02)", "conduction_bottom_at": "near k = (−0.24, 0.5, 0.23)", "valence_spin_splitting_meV": 61, "valence_spin_splitting_coefficient_α_eV_Å": 0.19, "conduction_spin_splitting_meV": 23}, "structure": {"cell": {"a": 5.14, "b": 5.838, "c": 6.255, "alpha": 65.7, "beta": 67.66, "gamma": 88.08}, "sites": [["Ag", "1a", 0, 0, 0], ["Y", "1a", 0.5478, 0.5459, 0.9726], ["W", "1a", 0.2774, 0.9206, 0.439], ["W", "1a", 0.7574, 0.2698, 0.478], ["O", "1a", 0.1534, 0.2658, 0.2603], ["O", "1a", 0.2868, 0.7853, 0.2302], ["O", "1a", 0.3213, 0.6638, 0.697], ["O", "1a", 0.3839, 0.1296, 0.6436], ["O", "1a", 0.6364, 0.1254, 0.231], ["O", "1a", 0.7605, 0.5645, 0.222], ["O", "1a", 0.7901, 0.3734, 0.6964], ["O", "1a", 0.8691, 0.9063, 0.6406]], "relaxed_in": "r²SCAN", "starting_structure": "a calculated one from the Open Quantum Materials Database"}, "ground_state": {"method": "r²SCAN", "program": "dft", "energy_above_hull_meV_per_atom": 45, "magnetic_order": "none"}, "notes_on_the_results": {"notes": ["Without the coupling, neither edge is a threefold level that lies clear of the other bands, so no split-off energy is given.", "Spins at the valence edge: the band's two branches lie 61 meV apart. The edge lies 0.184 Å⁻¹ from the zone-boundary point k = (0.5, 0, 0), where time reversal makes them meet, and 20 meV higher than the band there. Near that point they part by 2αk, with a linear coefficient α of 0.19 eV Å roughly along [3 2 −3] and next to nothing across it. The spins keep mostly to one axis, roughly along [2 0 3]. Their component along it makes up 99% of their squared length, with each direction of k weighted by its splitting squared. Rashba's pattern makes up 42% of the spins' squared length, with the same weights.", "Spins at the conduction edge: the band's two branches lie 23 meV apart, with their spins roughly along [1 1 −3]. The edge is a valley away from the k-points at which time reversal makes them meet, so it has no linear coefficient. Of such points the band comes nearest to the edge at the zone-boundary point k = (0, 0.5, 0.5), 85 meV higher, near which its branches part by 2αk, with α of 0.07 eV Å along [3 −3 2], under 0.05 roughly along [1 3 2], and next to nothing at right angles to both.", "The remaining notes are on the crystal's structure and ground state.", "The crystal's relaxation moved far from the starting structure.", "The crystal lies 45 meV per atom above another structure of this formula, one from the Materials Project in space group C2/m."]}, "run_times": {"this_property": ["r²SCAN+SOC single point with band energies (12 atoms, 64 k-points, with a search for the band edges over many further k-points): 47 s on 16 vCPUs (Intel Xeon)."]}}